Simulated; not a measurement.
{"formula": "La5YN6", "space_group": "C2/m", "property": "elastic stiffness", "method": {"name": "r²SCAN, from the stresses under strains of about 1% with the atoms relaxed, at 0 K", "program": "dft", "known_error": "In our tests of r²SCAN on semiconductors and insulators without moments, the bulk modulus was typically 6% from the measured one (167 crystals), and the shear modulus 4%, mostly too high (57). The strained cells have tetrahedra with Blöchl's correction."}, "notes": ["The constants are the independent ones, in Voigt's notation, with x along a and y in the plane of a and b.", "The first three moduli are a polycrystal's, as Hill's means of Reuss's and Voigt's bounds, and they give the sound speeds and the Debye temperature. The hydrostatic bulk modulus is a single crystal's, in the limit of zero pressure. The minimum conductivity is Cahill's estimate of what vibrations alone would carry in the same solid fully disordered, at high temperature, and isn't the crystal's.", "An elastically stable crystal can still have unstable vibrations."], "caution": "The crystal's structure or ground state is in some doubt; see the notes after the results.", "structure": {"cell": {"a": 6.42, "b": 11.121, "c": 6.408, "beta": 109.45}, "sites": [["La", "2a", 0, 0, 0], ["La", "4g", 0, 0.3361, 0], ["La", "4h", 0, 0.1673, 0.5], ["Y", "2d", 0, 0.5, 0.5], ["N", "4i", 0.2609, 0, 0.7464], ["N", "8j", 0.2417, 0.3397, 0.7436]], "relaxed_in": "r²SCAN", "starting_structure": "a calculated one from the Alexandria database"}, "values": {"bulk_modulus_GPa": 135, "shear_modulus_GPa": 75.6, "young_modulus_GPa": 191, "poisson_ratio": 0.26, "elastically_stable": true, "elastic_constants_GPa": {"C11": 239, "C12": 85.1, "C13": 81.2, "C22": 236, "C23": 81.7, "C33": 241, "C44": 74.2, "C55": 74.9, "C66": 73.5, "C15": 2.6, "C25": -3.7, "C35": -0.3, "C46": -2.6}, "density_g_per_cm3": 6.68, "hydrostatic_bulk_modulus_GPa": 135, "bulk_modulus_bounds_GPa": [135, 135], "shear_modulus_bounds_GPa": [75.6, 75.7], "universal_anisotropy_index": 0.01, "bulk_over_shear_modulus": 1.78, "young_moduli_along_x_y_z_GPa": [195, 193, 199], "linear_compressibilities_along_x_y_z_per_TPa": [2.46, 2.49, 2.48], "longitudinal_sound_speed_km_per_s": 5.94, "transverse_sound_speed_km_per_s": 3.37, "mean_sound_speed_km_per_s": 3.74, "debye_temperature_K": 425, "minimum_lattice_thermal_conductivity_W_per_m_K": 1.0}, "ground_state": {"method": "r²SCAN", "program": "dft", "energy_above_hull_meV_per_atom": 36, "magnetic_order": "none"}, "notes_on_the_results": {"notes": ["The remaining notes are on the crystal's structure and ground state.", "In r²SCAN, a gap as narrow as this crystal's is often half the real one, or less."]}, "run_times": {"this_property": ["r²SCAN relaxation in a fixed cell for the elastic constants, 8 runs (12 atoms, 11×11×11 k-mesh): from 25 s (3 steps) to 71 s (4 steps) on 16 vCPUs (AMD EPYC), summing to 6.3 min."]}}